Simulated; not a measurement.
{"formula": "CrMn4Co10Ga5", "space_group": "R-3m", "property": "relaxed structure and formation energy", "method": {"name": "r²SCAN", "program": "dft", "known_error": "On magnetic metals in our tests, it missed measured formation enthalpies by 0.08 eV per atom and volumes by 2% on average. Its competing phases and elements may have used any of our builds. Put on one zero, their energies agreed within 0.13 meV per atom in nine of ten, but about one magnetic run in fifty ended in another state."}, "notes": ["A learned potential took the relaxation's first steps, and DFT finished it. No distortion of lower symmetry was looked for, except any that an order of spins or orbitals brings, so the crystal may be unstable against one.", "The hull is built from a list of measured and predicted phases of these elements, in the same method. Most of those were relaxed by a learned potential and then loosely by DFT, which in a few left the potential's cell as it was.", "In our tests the cohesive energies of 22 transition metals missed by 0.4 eV per atom on average, and a compound carries its elements' errors in proportion.", "The states at the Fermi level are averaged over about 0.1 eV.", "A label such as Mn1 counts that element's sites, in the structure's order.", "Our list of phases has no other structure of this formula, so none was compared.", "The relaxed crystal is itself among the listed phases, one from the Materials Project.", "r²SCAN puts the magnetic metals Cr, Fe and Co too low in energy beside many of their compounds, so one that has been made can seem unstable, most of all where that element is among its competing phases. In our tests, the formation energies of CoSb, Co₂P, Zr₂Co, HfCo₂, FeGe, FeSi and Cr₃Si lay about 0.1 to 0.2 eV per atom above measured ones, but those of Pt's alloys with Cr or Fe (CrPt₃, FePt, FePt₃ and Fe₃Pt) lay about as far below.", "r²SCAN can give a metal moments that are too large, or that the real one lacks, and can choose the wrong order."], "caution": "Some of these results are doubtful; see the notes after them.", "structure": {"cell": {"a": 4.022, "c": 49.328}, "sites": [["Cr", "3a", 0, 0, 0], ["Mn", "6c", 0, 0, 0.2013], ["Mn", "6c", 0, 0, 0.3998], ["Co", "6c", 0, 0, 0.0495], ["Co", "6c", 0, 0, 0.1509], ["Co", "6c", 0, 0, 0.2502], ["Co", "6c", 0, 0, 0.3497], ["Co", "6c", 0, 0, 0.4502], ["Ga", "3b", 0, 0, 0.5], ["Ga", "6c", 0, 0, 0.0997], ["Ga", "6c", 0, 0, 0.3002]], "relaxed_in": "r²SCAN", "before_relaxation": {"source": "a calculated one from the Materials Project", "space_group": "R-3m", "cell": {"a": 4.044, "c": 49.531}, "sites": [["Cr", "3a", 0, 0, 0], ["Mn", "6c", 0, 0, 0.2], ["Mn", "6c", 0, 0, 0.4003], ["Co", "6c", 0, 0, 0.0496], ["Co", "6c", 0, 0, 0.15], ["Co", "6c", 0, 0, 0.25], ["Co", "6c", 0, 0, 0.35], ["Co", "6c", 0, 0, 0.45], ["Ga", "3b", 0, 0, 0.5], ["Ga", "6c", 0, 0, 0.1001], ["Ga", "6c", 0, 0, 0.3001]]}}, "values": {"formation_energy_eV_per_atom": -0.191, "energy_above_hull_meV_per_atom": 16, "cohesive_energy_eV_per_atom": 4.08, "band_gap_eV": 0.0, "states_at_fermi_level_per_eV_per_atom": 0.5, "unenhanced_sommerfeld_coefficient_mJ_per_K2_per_mol_of_atoms": 1.17, "density_g_per_cm3": 8.72, "volume_Å3_per_atom": 11.52, "magnetic_order": "antiferromagnetic", "kind_of_order_is_decided_in_this_method": false, "net_moment_μB_per_formula_unit": 0.0, "dimensions_of_bonding": 3, "is_polar": false, "nearest_neighbours_Å": {"Mn–Co": 2.41, "Co–Ga": 2.44, "Cr–Co": 2.44}, "neighbours": {"Cr": "8 Co (2 at 2.44 and 6 at 2.46 Å) and 6 Ga at 2.84 Å", "Mn1 and Mn2": "8 Co at 2.41 to 2.50 Å and 6 Ga at 2.82 to 2.88 Å", "Co1": "1 Cr at 2.44 Å, 4 Ga (3 at 2.46 and 1 at 2.48 Å), 3 Mn at 2.47 Å and 6 Co (3 at 2.84 and 3 at 2.85 Å)", "Co2": "4 Ga (3 at 2.45 and 1 at 2.52 Å), 4 Mn (1 at 2.49 and 3 at 2.50 Å) and 6 Co (3 at 2.80 and 3 at 2.87 Å)", "Co3 and Co5": "4 Mn at 2.41 to 2.49 Å, 4 Ga at 2.46 to 2.47 Å and 6 Co at 2.85 to 2.87 Å", "Co4": "4 Ga (1 at 2.44 and 3 at 2.47 Å), 3 Cr at 2.46 Å, 1 Mn at 2.47 Å and 6 Co (3 at 2.83 and 3 at 2.84 Å)", "Ga1 and Ga2": "8 Co at 2.45 to 2.52 Å and 6 Mn at 2.82 to 2.88 Å", "Ga3": "8 Co (1 at 2.44, 4 at 2.46 and 3 at 2.47 Å), 3 Cr at 2.84 Å and 3 Mn at 2.84 Å"}, "shortest_distances_of_other_pairs_Å": {"Mn–Mn": 3.98}, "lowest_mixture_of_other_formulas": [{"formula": "Mn4Co11Ga5", "space_group": "R-3m", "share_of_atoms": 0.833, "formation_energy_eV_per_atom": -0.213, "structure_is_by_analogy": true}, {"formula": "Cr4Ga", "space_group": "I4/m", "share_of_atoms": 0.062, "formation_energy_eV_per_atom": -0.062, "structure_is_from": "Alexandria"}, {"formula": "Mn2Co5Ga3", "space_group": "R-3m", "share_of_atoms": 0.062, "formation_energy_eV_per_atom": -0.221, "structure_is_by_analogy": true}, {"formula": "Mn2CoGa", "space_group": "Cmcm", "share_of_atoms": 0.042, "formation_energy_eV_per_atom": -0.277, "structure_is_from": "our own calculations"}], "energy_above_that_mixture_meV_per_atom": 16}, "notes_on_the_results": {"notes": ["The formation energy is relative to antiferromagnetic bcc Cr, antiferromagnetic δ-Mn (lower in r²SCAN than its usual form), ferromagnetic fcc Co (lower in r²SCAN than its usual form) and α-Ga.", "The magnetic order is undecided, since the lowest states are too close to rank with confidence."]}, "run_times": {"relaxation_and_ground_state": ["The learned potential PET-OMat, first guess at the structure, which DFT may not use (20 atoms): 9 s on 4 vCPUs (AMD EPYC).", "r²SCAN single point, 3 runs (20 atoms, spin-polarised): from 49 s (49 k-points) to 66 s (400 k-points, light settings) on 4 vCPUs, summing to 2.9 min.", "r²SCAN single point, 15 runs (spin-polarised): from 18 s (20 atoms, 200 k-points, light settings) to 2.4 min (80 atoms, 100 k-points, light settings) on 16 vCPUs, summing to 14 min.", "r²SCAN single point, 3 runs (spin-polarised): from 5 s (40 atoms, 100 k-points, light settings) to 5 s (20 atoms, 1,250 k-points) on one H100 GPU, summing to 15 s.", "r²SCAN relaxation (20 atoms, 196 k-points, spin-polarised, 4 steps): 4 s on one H100 GPU.", "r²SCAN relaxation (20 atoms, 196 k-points, spin-polarised, 7 steps): 1.7 min on 4 vCPUs (Intel Xeon 6975P-C).", "r²SCAN relaxation, 4 runs (spin-polarised): from 21 s (20 atoms, 196 k-points, 6 steps) to 4.8 min (80 atoms, 48 k-points, 8 steps) on 16 vCPUs (AMD EPYC), summing to 7.2 min.", "r²SCAN single point, with its SCF unconverged, 14 runs (spin-polarised, light settings): from 4.1 min (20 atoms, 200 k-points) to 29 min (40 atoms, 100 k-points) on 4 vCPUs, summing to 2.2 h.", "r²SCAN single point, with its SCF unconverged, 5 runs (40 atoms, 100 k-points, spin-polarised, light settings): 3.6 to 13 min each on 16 vCPUs, summing to 40 min.", "r²SCAN single point, 27 runs (spin-polarised, light settings): from 62 s to 6.2 min (both of those: 20 atoms, 200 k-points) on 16 vCPUs, summing to 99 min.", "r²SCAN single point, 6 runs (20 atoms, 200 k-points, spin-polarised, light settings): 84 s to 9.2 min each on 4 vCPUs, summing to 19 min.", "r²SCAN single point, 7 runs (spin-polarised, light settings): from 54 s (20 atoms, 200 k-points) to 6.3 min (40 atoms, 100 k-points) on one H100 GPU, summing to 22 min.", "r²SCAN single point, 6 runs (40 atoms, 100 k-points, spin-polarised, light settings): 6.7 to 14 min each on 32 vCPUs (AMD EPYC), summing to 54 min.", "r²SCAN single point with band energies (40 atoms, 625 k-points, bands at 60 k-points, spin-polarised): 7 s on one H100 GPU.", "Together these used 82 vCPU-hours and 23 min of an H100."]}}